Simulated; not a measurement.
{"formula": "Y2IrCu", "space_group": "Fm-3m", "property": "Bader charges", "method": {"name": "r²SCAN, with Bader's analysis of the density", "program": "our DFT code", "known_error": "In our tests on over 100 crystals, our DFT code's and VASP's mean charges of an element differed by 0.01 e in the median, and by about 0.3 e at most, in perchlorates, where our DFT code's match a calculation with all the electrons."}, "notes": ["A Bader charge is not an oxidation state: in a salt it's usually smaller, and in an alloy it also counts how the atoms share the space.", "Our own script averages the atoms' charges, and gives any maximum of the density on a bond between two like atoms of a non-metal or metalloid to those atoms.", "Electrons between the atoms, as in an electride, count as an atom's unless the density has a maximum there.", "The values leave out spin–orbit coupling."], "caution": "The crystal's structure or ground state is in some doubt; see the notes after the results.", "structure": {"cell": {"a": 6.867}, "sites": [["Y", "8c", 0.25, 0.25, 0.25], ["Ir", "4a", 0, 0, 0], ["Cu", "4b", 0.5, 0.5, 0.5]], "relaxed_in": "r²SCAN", "starting_structure": "a calculated one from the Materials Project"}, "values": {"mean_charges_e": {"Y": 1.61, "Ir": -2.29, "Cu": -0.94}, "mean_basin_volumes_Å3": {"Y": 14.9, "Ir": 30.8, "Cu": 20.3}}, "ground_state": {"method": "r²SCAN", "program": "our DFT code", "energy_above_hull_meV_per_atom": 31, "magnetic_order": "none"}, "notes_on_the_results": {"notes": ["The remaining notes are on the crystal's structure and ground state.", "The crystal lies 31 meV per atom above another structure of this formula, one from Alexandria in space group P2_1/m."]}, "run_times": {"this_property": ["Our DFT code, r²SCAN single point with Bader charges (4 atoms, 14×14×14 k-mesh): 12 s on 4 vCPUs (AMD EPYC)."]}}